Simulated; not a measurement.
{"formula": "Ag4HgGe2S7", "space_group": "Cc", "property": "surface energy and band edges", "of": {"face": "(1 1 0)", "terminations": ["S, with S at 0.78 Å beneath it as cut", "S, with Ag at 0.22 Å and Ag at 0.72 Å beneath it as cut"]}, "method": {"name": "r²SCAN on a slab", "program": "dft"}, "notes": ["The cut isn't flat, but goes round some atoms.", "The cut breaks 7.0 Ag–S (2.51 to 2.70 Å), 2.0 Hg–S (2.60 Å) and 1.0 Ge–S (2.34 Å) bonds per nm², for the two new faces together.", "The slab's two sides differ, so its energy and stress are their means, and any pair of numbers is in the order of the terminations.", "The slab is bare and stoichiometric. A learned potential (PET-OMat) chose its cut.", "The values leave out spin–orbit coupling.", "The remaining notes are on the crystal's structure and ground state.", "r²SCAN puts Cu's and Ag's filled d levels too high, so such a compound's gap is typically 0.6 to 1.1 eV too narrow, and can close."], "caution": "Some of these results are doubtful; see the notes after them.", "values": {"mean_surface_energy_J_per_m2": null, "ionisation_energy_eV": null, "electron_affinity_eV": null}, "structure": {"cell": {"a": 17.621, "b": 6.818, "c": 10.585, "beta": 92.79}, "sites": [["Ag", "4a", 0, 0.1067, 0], ["Ag", "4a", 0.0644, 0.2815, 0.3645], ["Ag", "4a", 0.2144, 0.3136, 0.0716], ["Ag", "4a", 0.2775, 0.1711, 0.4555], ["Hg", "4a", 0.4293, 0.1648, 0.186], ["Ge", "4a", 0.1385, 0.179, 0.7119], ["Ge", "4a", 0.3487, 0.3291, 0.7844], ["S", "4a", 0.0495, 0.3299, 0.8215], ["S", "4a", 0.1074, 0.1254, 0.1683], ["S", "4a", 0.1638, 0.3384, 0.5404], ["S", "4a", 0.2439, 0.1703, 0.8556], ["S", "4a", 0.3147, 0.3594, 0.2522], ["S", "4a", 0.3902, 0.1855, 0.6122], ["S", "4a", 0.4342, 0.2882, 0.9418]], "relaxed_in": "r²SCAN", "starting_structure": "a calculated one from the Materials Project", "slab": {"atoms": 84, "thickness_A": 19.1, "surface_cell": {"a": 9.45, "b": 10.58, "gamma": 92.6}}}, "ground_state": {"method": "r²SCAN", "program": "dft", "energy_above_hull_meV_per_atom": 3, "magnetic_order": "none"}, "notes_on_the_results": {"notes": ["As cut, the slab has an electric field inside, from a polar cut or from charge that passes between its sides, and it wasn't relaxed. Another termination of this face needn't have one. Such a field tilts a slab's levels, and makes its energy depend on its thickness. So its figures are unreliable, and none is given as a value."], "on_the_method": {"known_error": "None applies, since it gives no value."}}, "run_times": {"this_property": ["The learned potential PET-OMat, first guess at the structure, which DFT may not use (28 atoms): 10 s on 4 vCPUs (AMD EPYC).", "The learned potential PET-OMat, screening and relaxations of candidate slabs, 7 runs: from 80 s (at most 128 atoms, 1 face) to 13 min (at most 128 atoms, 16 faces) on 16 vCPUs, summing to 32 min.", "r²SCAN single point, 45 runs: from 29 s (28 atoms, 54 k-points) to 16 min (168 atoms, 24 k-points, cell with vacuum) on 16 vCPUs (AMD EPYC), summing to 3.3 h.", "r²SCAN relaxation in a fixed cell, 4 runs (cell with vacuum): from 2.7 min (84 atoms, 4 k-points, 8 steps) to 13 min (140 atoms, 9 k-points, 11 steps) on 16 vCPUs (AMD EPYC), summing to 24 min.", "r²SCAN single point with band energies, 2 runs: 19 s (28 atoms, 30 k-points, bands at 1 k-point) and 15 min (140 atoms, 20 k-points, bands at 14 k-points, cell with vacuum) on 16 vCPUs (AMD EPYC).", "HSE06 single point with band energies (28 atoms, 30 k-points, bands at 3 k-points): 1.7 min on 32 vCPUs (AMD EPYC).", "HSE06 single point (84 atoms, 4 k-points, cell with vacuum): 3.6 h on 32 vCPUs (Intel Xeon).", "Together these used 186 vCPU-hours.", "These runs were for 12 cuts of its faces together."]}}